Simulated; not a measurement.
{"formula": "DyPS4", "space_group": "I4_1/acd", "property": "surface energy and band edges", "of": {"face": "(1 1 2)", "terminations": ["S, with half a plane of S at 0.26 Å and S at 1.04 Å beneath it as cut", "S, with half a plane of S at 0.38 Å and S at 1.17 Å beneath it as cut"]}, "method": {"name": "r²SCAN on a slab, with HSE06 for the band edges that are marked so", "program": "our DFT code", "known_error": "In our tests on ten faces, ionisation energies were on average 0.4 eV off in HSE06 and 0.8 in r²SCAN, and up to 1.1 and 1.7 too low (MgO), and seven faces' affinities 0.3 and 0.4 eV off on average, and up to 0.9 and 1.2; the surface energy is untested."}, "notes": ["The cut isn't flat, but goes round some atoms.", "The cut breaks 8.7 Dy–S (2.81 to 3.00 Å) bonds per nm², for the two new faces together.", "The slab's two sides differ, so its energy and stress are their means, and any pair of numbers is in the order of the terminations.", "The band edges leave out the 4f levels of Dy, which may really lie in the gap and set the ionisation energy or the affinity.", "The slab is bare and stoichiometric. A learned potential (PET-OMat) chose its cut and starting positions, from which r²SCAN relaxed it, with its middle held. A reconstruction may have been missed.", "The remaining notes are on the crystal's structure and ground state.", "Dy is calculated as trivalent, with its 4f electrons held in the core, so their moment and levels are left out. Its PAW file is pslibrary's, regenerated with an added f projector that was set by agreement with VASP.", "The gap in r²SCAN is usually too narrow, but the 4f levels that are left out, above all Pr's and Tb's, can really lie inside a wide gap, and make the real one narrower still."], "values": {"mean_surface_energy_J_per_m2": 0.27, "ionisation_energy_eV": [6.84, 6.78], "electron_affinity_eV": [4.28, 4.21], "ionisation_energy_hse06_eV": [7.27, 7.2], "electron_affinity_hse06_eV": [4.06, 4.0], "mean_tensile_surface_stress_averaged_over_directions_N_per_m": 0.1, "outer_atoms_move_out_from_slab_middle_A": [{"S": -0.38}, {"S": -0.24}]}, "structure": {"origin_choice": 2, "cell": {"a": 10.723, "c": 19.05}, "sites": [["Dy", "8a", 0, 0.25, 0.375], ["Dy", "8b", 0, 0.25, 0.125], ["P", "16e", 0.0376, 0, 0.25], ["S", "32g", 0.0661, 0.0042, 0.8394], ["S", "32g", 0.0878, 0.1134, 0.0033]], "relaxed_in": "r²SCAN", "starting_structure": "a measured one from the Crystallography Open Database", "slab": {"atoms": 144, "thickness_A": 17.8, "surface_cell": {"a": 12.17, "b": 15.16, "gamma": 90.0}}}, "ground_state": {"method": "r²SCAN", "program": "our DFT code", "energy_above_hull_meV_per_atom": 0, "magnetic_order_without_4f_moments": "none"}, "run_times": {"this_property": ["The learned potential PET-OMat, first guess at the structure, which DFT may not use (48 atoms): 8 s on 4 vCPUs (AMD EPYC).", "The learned potential PET-OMat, screening and relaxations of candidate slabs, 5 runs: from 10 s (at most 128 atoms) to 10 min (at most 200 atoms, 6 faces) on 16 vCPUs, summing to 21 min.", "Our DFT code, r²SCAN relaxation in a fixed cell, 6 runs (cell with vacuum): from 2.0 min (96 atoms, 4 k-points, 6 steps) to 6.1 min (240 atoms, 2 k-points, 6 steps) on 16 vCPUs (Intel Xeon), summing to 22 min.", "Our DFT code, r²SCAN single point, 12 runs: from 19 s (96 atoms, 1 k-point, cell with vacuum) to 3.3 min (144 atoms, 4 k-points, cell with vacuum) on 16 vCPUs (Intel Xeon), summing to 16 min.", "Our DFT code, r²SCAN single point (48 atoms, 12 k-points): 44 s on 4 vCPUs (Intel Xeon).", "Our DFT code, r²SCAN single point with band energies, 4 runs: from 14 s (48 atoms, 16 k-points, bands at 1 k-point) to 10 min (240 atoms, 2 k-points, bands at 10 k-points, cell with vacuum) on 16 vCPUs (Intel Xeon), summing to 24 min.", "Our DFT code, r²SCAN single point with band energies (48 atoms, 2×2×2 k-mesh, bands at 1 k-point): 30 s on 4 vCPUs (Intel Xeon).", "Our DFT code, HSE06 single point with band energies (48 atoms, 2×2×2 k-mesh, bands at 2 k-points): 3.9 min on 32 vCPUs (Intel Xeon).", "Our DFT code, HSE06 single point, 2 runs (cell with vacuum): 46 min (144 atoms, 1 k-point) and 1.9 h (96 atoms, 2 k-points) on 32 vCPUs (Intel Xeon).", "Our DFT code, HSE06 single point (96 atoms, 1 k-point, cell with vacuum): 12 min on 16 vCPUs (Intel Xeon).", "Together these used 112 vCPU-hours.", "These runs were for 3 cuts of its faces together."]}}